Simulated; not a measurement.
{"formula": "Y3Ir2Ag", "space_group": "P4/mmm", "property": "plasma frequency and Fermi velocity", "method": {"name": "r²SCAN", "program": "The DFT code and BoltzTraP2 26.3.1", "known_error": "In our tests on 28 metals, its plasma frequencies missed the measured ones by 13% in the median and were mostly too high, most of all in the magnets Fe and FeSn, at 1.7 and 2.6 times the measured."}, "notes": ["BoltzTraP2 interpolated the bands from 164 irreducible k-points. The sums over the Fermi surface are at 300 K, without spin–orbit coupling. The plasma frequency is Drude's, unscreened. All electrons are taken to have one mean free path λ, which isn't calculated. Correlations that make electrons heavier are left out.", "These are the figures of the magnetic order that is given, and can change much with that order."], "caution": "The crystal's structure or ground state is in some doubt; see the notes after the results.", "structure": {"cell": {"a": 3.424, "c": 10.873}, "sites": [["Y", "1a", 0, 0, 0], ["Y", "2g", 0, 0, 0.3138], ["Ir", "2h", 0.5, 0.5, 0.1615], ["Ag", "1d", 0.5, 0.5, 0.5]], "relaxed_in": "r²SCAN", "starting_structure": "a calculated one from the Alexandria database"}, "values": {"plasma_frequency_eV": 4.47, "rms_fermi_velocity_1e5_m_per_s": 5.76, "resistivity_times_mean_free_path_1e-16_ohm_m2": 15.5, "lowest_plasma_frequency_eV": 4.43, "highest_plasma_frequency_eV": 4.55, "resistivity_times_mean_free_path_along_best_axis_1e-16_ohm_m2": 15.3, "resistivity_times_mean_free_path_along_worst_axis_1e-16_ohm_m2": 15.9}, "ground_state": {"method": "r²SCAN", "program": "dft", "energy_above_hull_meV_per_atom": 12, "magnetic_order": "antiferromagnetic", "kind_of_order_is_decided_in_this_method": false}, "notes_on_the_results": {"notes": ["The plasma frequency is 4.43 eV in the ab plane and 4.55 along c, with a root mean square of 4.47. On their own k-mesh, these sums have 0.49 states per eV and atom at the Fermi level.", "The resistivity times λ is 15.3 × 10⁻¹⁶ Ω m² in the ab plane and 15.9 along c, with a harmonic mean of 15.5.", "The remaining notes are on the crystal's structure and ground state.", "The magnetic order is undecided, since the lowest states are too close to rank with confidence. DFT often gives a metal weak moments that the real one lacks, so this one's may not be real."]}, "run_times": {"this_property": ["r²SCAN single point with band energies, 3 runs (6 atoms, 726 k-points, spin-polarised): from 17 s (bands at 72 k-points) to 22 s (bands at 320 k-points) on 16 vCPUs (AMD EPYC), summing to 57 s.", "BoltzTraP2, band interpolation and Boltzmann transport, 2 runs (6 atoms): 21 s (10 bands, 72 irreducible k-points) and 21 s (14 bands, 164 irreducible k-points) on 4 vCPUs (AMD EPYC).", "Together these used 18 vCPU-minutes."]}}